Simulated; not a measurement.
{"step": "CH3F* → CH3* + F*", "face": "Ir(100)", "about": "Part of a network of reactions for the thermal atomic layer deposition of Ir on itself. The slab was cut from the crystal at rev-vdW-DF2's lattice (a = 3.859 Å), and is 7.7 Å thick, with its lowest 60% of atoms held. In rev-vdW-DF2 its surface energy is 22% above that of the lowest face that was tried, (111). In rev-vdW-DF2's tests of this slab with Cl, CO and an adatom, a finer k-mesh than the energies' moved an energy of adsorption by up to 0.009 eV (0.5%), a wider cell (where the site was the same) by 0.02 eV (0.9%), and more held layers by 0.06 eV (3.3%), where the percentages are of those energies' mean size. This face is as it was cut. A real clean Ir(100) takes on a denser, nearly hexagonal top layer, which many adsorbates undo, and which wasn't calculated.", "method": "Plane-wave PAW DFT in our DFT code. rev-vdW-DF2 made the structures and vibrations, from starts that learned potentials proposed, and r²SCAN+rVV10, optB88-vdW and RPBE are single points on those structures. optB88-vdW is close kin to rev-vdW-DF2, so their agreement shows little, and RPBE has no dispersion, so it binds large fragments too weakly. A star marks what is adsorbed. Each fragment is alone in its cell on a clean face, where a film that grows is crowded and rough. Energies are electronic, with no zero-point energy unless they say so. The slab is Ir80, with its lowest 48 atoms held, in a cell of 1.19 nm² by 25 Å, with a dipole correction. Its k-mesh is 2×2 shifted for structures and 3×3 shifted for energies, which are extrapolated from a Gaussian smearing of 0.2 eV. Each energy had a search for lower electronic states. rev-vdW-DF2's also tested for a magnet, and the other methods have spin only where it found one. Wavenumbers are with the slab held still, so by the reduced mass the stretch of a bond to one of its atoms is too low, by up to about half where that atom is much the lighter. Reactants and products are each at their lowest found, and apart, from runs that aren't among those timed here. Free molecules and solids were relaxed in rev-vdW-DF2 too, in cells and meshes of their own, and each method has one cutoff for them and the slab. Atoms count as bonded within 1.22 times the sum of their covalent radii plus 0.1 Å, and hollows of different stacking aren't told apart.", "search": "The learned potential PET-MAD began 18 scans and 40 guesses with the bonds half made, and refined the lowest, which it also tried at 24 other places. Another learned potential climbed from 32 copies of the lowest tops. DFT tried 3 of the lowest paths, and a lower one may exist. Moves between sites and conformers are taken to be faster than the step. One calculator jumped between all these structures, which is the likely cause of any warning on its trajectory's energy.", "known_errors": ["Against 15 barriers of small molecules on Ru, Rh, Ir and NiAl, derived from measurements (three are those of functionals that match molecular beams, one of them RPBE), the mean absolute error was 0.41 eV (46% of the mean size) in rev-vdW-DF2, 0.50 (55%) in r²SCAN+rVV10, 0.35 (39%) in optB88-vdW and 0.16 (18%) in RPBE. On average rev-vdW-DF2 put the 7 from the gas 0.56 eV (77%) too low, the 5 splittings on the surface 0.29 eV (31%) too low and the 3 recombinations 0.28 eV (22%) too high. In rev-vdW-DF2, 29 differences between them of over 0.2 eV (0.87 on average) were 58% off, and 86% had the right sign. So rev-vdW-DF2 missed our pass mark (0.2 eV and 25%, with differences under 50% off and 85% right in sign). RPBE met it. Trends between faces are barely tested. No measured case had a halogen, a precursor or a large ligand, or was on Mo or a silicide.", "A random 162 steps were searched again on PET-MAD alone, about three times as hard and from another seed. In rev-vdW-DF2 its top was over 0.1 eV lower (about 14% of a typical barrier) in 24, and that much higher in 11. Only 10 of the lower ones were converged saddles that lead to the products, and those were at most 0.5 eV lower.", "As a test of the program alone, VASP made r²SCAN+rVV10 single points on the same structures for 1099 steps of smaller fragments without spin. Its barriers differed from our DFT code's by a mean 0.004 eV (0.6% of their mean size), and by at most 0.03."], "outcome": "The top is a saddle that was converged on DFT's forces, with a negative curvature along its mode. DFT relaxations from its two sides gave the structures before and after it. Those could stop at 0.05 eV/Å, so either may be a shelf and no true minimum.", "top_above_the_reactants_eV": {"rev-vdW-DF2": 1.44, "r²SCAN+rVV10": 1.37, "optB88-vdW": 1.41, "RPBE": 1.7, "range": "0.33 eV, 22% of their mean size (0.07 eV without RPBE)"}, "top_above_the_free_molecule_eV": {"rev-vdW-DF2": 1.21, "r²SCAN+rVV10": 1.03, "optB88-vdW": 1.12, "RPBE": 1.82, "range": "0.79 eV, 61% of their mean size (0.18 eV without RPBE)", "signs": "agree"}, "reaction_energy_eV": {"rev-vdW-DF2": -0.79, "r²SCAN+rVV10": -1.06, "optB88-vdW": -0.71, "RPBE": -0.39, "range": "0.67 eV, 91% of their mean size (0.35 eV without RPBE)", "signs": "agree"}, "rates": {"about": "By transition-state theory, at kT/h over the highest in free energy of the top and the two sides, with no tunnelling, diffusion or count of equivalent paths. Where two fragments meet, a constant is per site, and is to be multiplied by both coverages. The adsorbate's atoms vibrate harmonically on a rigid slab, with imaginary modes and those under 50 cm⁻¹ raised to that, which understates the entropy of what is loosely bound.", "°C": [200, 300, 400], "forward": {"rev-vdW-DF2_zero_point_change_to_the_top_eV": -0.13, "rev-vdW-DF2_prefactor_over_the_top_at_300_°C_per_s": "1.6e+12", "log10_rate_constant_per_s": {"rev-vdW-DF2": [-1.9, 0.7, 2.5], "r²SCAN+rVV10": [-1.2, 1.3, 3.0], "optB88-vdW": [-1.6, 0.9, 2.7], "RPBE": [-4.6, -1.6, 0.5], "range": [3.4, 2.9, 2.5], "range_without_RPBE": [0.7, 0.6, 0.5]}}, "backward": {"rev-vdW-DF2_zero_point_change_to_the_top_eV": -0.02, "rev-vdW-DF2_prefactor_over_the_top_at_300_°C_per_s": "3.1e+14", "log10_rate_constant_per_s": {"rev-vdW-DF2": [-9.1, -4.9, -1.9], "r²SCAN+rVV10": [-11.3, -6.7, -3.5], "optB88-vdW": [-8.0, -4.0, -1.2], "RPBE": [-7.7, -3.7, -0.9], "range": [3.6, 3.0, 2.6], "range_without_RPBE": [3.3, 2.7, 2.3]}}, "from_the_gas": {"about": "Of an ideal gas that is trapped at every collision, and then either leaves or takes this step, on 15 sites a nm².", "collisions_per_site_and_s_at_10_Pa": [14000.0, 13000.0, 12000.0], "log10_chance_per_collision": {"rev-vdW-DF2": [-14.0, -11.7, -10.1], "r²SCAN+rVV10": [-12.1, -10.2, -8.8], "optB88-vdW": [-13.2, -11.0, -9.5], "RPBE": [-20.6, -17.2, -14.7], "range": [8.5, 7.0, 5.9], "range_without_RPBE": [1.9, 1.5, 1.3]}}}, "in_rev-vdW-DF2": {"apart": {"CH3F*": "no bond to the slab", "CH3*": "C to 2 Ir; H to 1 Ir", "F*": "F to 2 Ir"}, "along_the_path": {"before": {"eV_against_the_top_on_the_structures_mesh": -1.44, "parting_C1–F5_Å": 1.41, "bonded": "no bond to the slab"}, "top": {"eV_against_the_top_on_the_structures_mesh": 0.0, "parting_C1–F5_Å": 2.09, "bonded": "F to 2 Ir"}, "after": {"eV_against_the_top_on_the_structures_mesh": -2.27, "parting_C1–F5_Å": 3.13, "bonded": "C to 1 Ir; F to 2 Ir"}}, "at_the_top": {"bonds_to_the_slab_Å": {"F5–Ir(s)": [2.23, 2.24]}, "own_bonds_Å": {"C1–H2": 1.09, "C1–H3": 1.09, "C1–H4": 1.09}, "bader_charge_e": -0.29, "bader_charges_e": {"C1": 0.03, "H2": 0.09, "H3": 0.1, "H4": 0.08, "F5": -0.59}, "work_function_eV": {"clean": 5.81, "with_it": 5.28}, "d_band_centre_of_the_bonded_atoms_when_clean_eV": -2.02, "moment_of_the_cell_μB": 0.28, "largest_move_of_a_slab_atom_Å": 0.08, "wavenumbers_cm-1": "430i 45 57 92 157 174 257 498 628 953 1344 1357 2999 3164 3205", "structure_Å": "C1 0.00 0.00 2.91; H2 -1.05 0.28 2.88; H3 0.33 -0.77 3.60; H4 0.73 0.72 2.55; F5 -0.21 -1.71 1.73; Ir(s) -1.66 -2.00 0.04; Ir(s) 1.21 -2.00 0.04"}}, "notes": ["In RPBE the reactant lies above the free molecule at this structure, so that method's rates here mean little.", "No barrier was sought between the gas and its adsorbed state."], "run_times": ["a search for a fragment's poses with the learned potential PET-MAD (85 atoms): 222 s on 16 vCPUs (Intel Xeon).", "a search for a step's saddles with the learned potential PET-MAD (85 atoms): 2,694 s on 16 vCPUs (AMD EPYC).", "rev-vdW-DF2 search for a saddle and its ends in our DFT code, with the learned potential PET-MAD choosing the steps, 2 runs (85 atoms): 693 to 6,698 s each on 16 vCPUs (AMD EPYC, Intel Xeon).", "rev-vdW-DF2 relaxation of a slab in our DFT code (80 atoms): 58 s on 16 vCPUs (Intel Xeon).", "rev-vdW-DF2 single point on a slab in our DFT code, with a search for lower electronic states, 3 runs (80 to 85 atoms): 29 to 1,451 s each on 16 vCPUs (AMD EPYC, Intel Xeon).", "r²SCAN+rVV10 single point on a slab in our DFT code, with a search for lower electronic states, 2 runs (80 to 85 atoms): 193 to 1,157 s each on 16 vCPUs (AMD EPYC, Intel Xeon).", "optB88-vdW single point on a slab in our DFT code, with a search for lower electronic states, 2 runs (80 to 85 atoms): 49 to 462 s each on 16 vCPUs (AMD EPYC).", "RPBE single point on a slab in our DFT code, with a search for lower electronic states, 2 runs (80 to 85 atoms): 56 to 406 s each on 16 vCPUs (AMD EPYC).", "searches for saddles and their ends with a learned potential, and not DFT (85 atoms): 15 s on one shared H100.", "rev-vdW-DF2 force constants of an adsorbate by finite differences in our DFT code (85 atoms): 1,345 s on 16 vCPUs (Intel Xeon)."]}